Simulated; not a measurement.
{"formula": "Li4CrHf3S8", "space_group": "R-3m", "property": "relaxed structure and formation energy", "method": {"name": "r²SCAN", "program": "dft", "known_error": "On magnetic metals in our tests, it missed measured formation enthalpies by 0.08 eV per atom and volumes by 2% on average. Its competing phases and elements may have used any of our builds. Put on one zero, their energies agreed within 0.13 meV per atom in nine of ten, but about one magnetic run in fifty ended in another state."}, "notes": ["A learned potential took the relaxation's first steps, and DFT finished it. No distortion of lower symmetry was looked for, except any that an order of spins or orbitals brings, so the crystal may be unstable against one.", "The values with spin–orbit coupling rest on a further run, with no atom moved and the spins started along c. All the others leave it out.", "The hull is built from a list of measured and predicted phases of these elements, in the same method. Most of those were relaxed by a learned potential and then loosely by DFT, which in a few left the potential's cell as it was.", "In our tests the cohesive energies of 22 transition metals missed by 0.4 eV per atom on average, and a compound carries its elements' errors in proportion.", "The states at the Fermi level are averaged over about 0.1 eV.", "A label such as Li1 counts that element's sites, in the structure's order.", "Our list of phases has no other structure of this formula, so none was compared.", "Without a U, r²SCAN can turn an insulating sulfide or selenide with moments into a metal, as r²SCAN did GaV₄S₈ in our tests, though most such metals had no gap in HSE06 either.", "r²SCAN can give a metal moments that are too large, or that the real one lacks, and can choose the wrong order.", "r²SCAN puts the magnetic metals Cr, Fe and Co too low in energy beside many of their compounds, so this crystal's energy above the hull may be too high."], "caution": "Some of these results are doubtful; see the notes after them.", "values": {"formation_energy_eV_per_atom": -1.592, "energy_above_hull_meV_per_atom": 51, "cohesive_energy_eV_per_atom": 4.87, "band_gap_eV": 0.0, "states_at_fermi_level_per_eV_per_atom": 0.36, "unenhanced_sommerfeld_coefficient_mJ_per_K2_per_mol_of_atoms": 0.84, "density_g_per_cm3": 5.23, "volume_Å3_per_atom": 17.31, "magnetic_order": "ferromagnetic", "kind_of_order_is_decided_in_this_method": false, "net_moment_μB_per_formula_unit": 3.61, "formation_energy_with_spin_orbit_eV_per_atom": -1.589, "band_gap_with_spin_orbit_eV": 0.0, "states_at_fermi_level_with_spin_orbit_per_eV_per_atom": 0.36, "dimensions_of_bonding": 3, "is_polar": false, "nearest_neighbours_Å": {"Cr–S": 2.55, "Hf–S": 2.56, "Li–S": 2.6}, "neighbours": {"Li1": "6 S at 2.63 Å [LiS₆ octahedron]", "Li2": "6 S (2 at 2.60 and 4 at 2.62 Å) [LiS₆ octahedron, angles 87 to 93°]", "Cr": "6 S at 2.55 Å [CrS₆ octahedron]", "Hf": "6 S (4 at 2.56 and 2 at 2.57 Å) [HfS₆ octahedron]", "S1": "3 Hf at 2.57 Å and 3 Li at 2.60 Å", "S2": "1 Cr at 2.55 Å, 2 Hf at 2.56 Å and 3 Li (2 at 2.62 and 1 at 2.63 Å)"}, "shortest_distances_of_other_pairs_Å": {"Li–Li": 3.61, "Cr–Hf": 3.61, "Hf–Hf": 3.61, "Li–Cr": 3.71, "Li–Hf": 3.71}, "lowest_mixture_of_other_formulas": [{"formula": "Li2HfS3", "space_group": "C2/m", "share_of_atoms": 0.75, "formation_energy_eV_per_atom": -1.739, "structure_is_from": "Alexandria"}, {"formula": "HfS2", "space_group": "P-3m1", "share_of_atoms": 0.188, "formation_energy_eV_per_atom": -1.804, "structure_is_from": "the Materials Project"}, {"formula": "Cr", "share_of_atoms": 0.062}], "energy_above_that_mixture_meV_per_atom": 51}, "structure": {"cell": {"a": 7.216, "c": 18.428}, "sites": [["Li", "3a", 0, 0, 0], ["Li", "9e", 0.5, 0, 0], ["Cr", "3b", 0, 0, 0.5], ["Hf", "9d", 0.5, 0, 0.5], ["S", "6c", 0, 0, 0.2486], ["S", "18h", 0.166, 0.834, 0.5805]], "relaxed_in": "r²SCAN", "before_relaxation": {"source": "a calculated one from the Alexandria database", "space_group": "R-3m", "cell": {"a": 7.187, "c": 18.525}, "sites": [["Li", "3a", 0, 0, 0], ["Li", "9e", 0.5, 0, 0], ["Cr", "3b", 0, 0, 0.5], ["Hf", "9d", 0.5, 0, 0.5], ["S", "6c", 0, 0, 0.2492], ["S", "18h", 0.1643, 0.8357, 0.5804]]}}, "notes_on_the_results": {"notes": ["Through its 6 S, Li1 shares edges with 6 Li and 6 Hf, and corners with 6 Cr. Through its 6 S, Li2 shares edges with 6 Li, 2 Cr and 4 Hf, and corners with 6 Hf. Through its 6 S, Cr shares edges with 6 Li and 6 Hf, and corners with 6 Li. Through its 6 S, Hf shares edges with 6 Li, 2 Cr and 4 Hf, and corners with 6 Li.", "The formation energy is relative to bcc Li, antiferromagnetic bcc Cr, hcp Hf and orthorhombic S₈.", "The magnetic order is undecided, since the lowest states are too close to rank with confidence.", "A distortion to a lower symmetry strains the crystal by up to 0.6% and shifts atoms by up to 0.07 Å, which is averaged out in the structure that is given. Before that averaging, Cr has 6 S (2 at 2.46 and 4 at 2.60 Å)."]}, "run_times": {"relaxation_and_ground_state": ["The learned potential PET-OMat, first guess at the structure, which DFT may not use (16 atoms): 8 s on 4 vCPUs (Intel Xeon).", "r²SCAN single point, 2 runs (16 atoms, spin-polarised): 8 s (50 k-points) and 11 s (4×4×4 k-mesh, light settings) on 4 vCPUs.", "r²SCAN single point, 16 runs (spin-polarised): from 6 s (16 atoms, 256 k-points, light settings) to 20 min (64 atoms, 256 k-points) on 16 vCPUs, summing to 38 min.", "r²SCAN relaxation, 4 runs (spin-polarised): from 21 s (16 atoms, 162 k-points, 6 steps) to 12 min (64 atoms, 256 k-points, 4 steps) on 16 vCPUs (Intel Xeon), summing to 17 min.", "r²SCAN single point with band energies (16 atoms, 9×9×9 k-mesh, bands at 239 k-points, spin-polarised): 2.6 min on 16 vCPUs (Intel Xeon).", "r²SCAN single point with density of states (16 atoms, 4×4×4 k-mesh, 8×8×8 k-mesh for the density of states, spin-polarised): 36 s on 16 vCPUs (Intel Xeon).", "r²SCAN+SOC single point with density of states (16 atoms, 4×4×4 k-mesh, 8×8×8 k-mesh for the density of states): 2.2 min on 16 vCPUs (Intel Xeon).", "Together these used 16 vCPU-hours."]}}